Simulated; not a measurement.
{"formula": "Mg2ZnO3", "space_group": "Cc", "property": "electronic permittivity and Born charges", "method": {"name": "HSE06 perturbation theory, with the ions held, on the structure from r²SCAN", "program": "dft", "known_error": "In our tests of HSE06 on 19 crystals without moments, the electronic permittivity was typically 2% from the measured one, and at worst 35% too low."}, "notes": ["The indices and the reflectance, at normal incidence, hold well below the gap and above the vibrations, and the polarisability is by Clausius and Mossotti's relation. A single permittivity is a mean over directions, and the single index and the reflectance follow from the mean electronic permittivity. The principal indices are listed lowest first, and the birefringence is their spread.", "Tensors have x along a and y in the plane of a and b, and a Born tensor is that of the atom at its site's listed position, with a row for each direction of the field. An element's sites are numbered in the structure's order.", "The structure's stability wasn't tested in HSE06.", "The remaining notes are on the crystal's structure and ground state.", "The gap in r²SCAN is typically 20 to 30% too narrow, by our tests."], "caution": "The crystal's structure or ground state is in some doubt; see the notes after the results.", "values": {"electronic_permittivity": 3.04, "refractive_index": 1.74, "principal_refractive_indices": [1.743, 1.744, 1.748], "birefringence": 0.005, "reflectance_below_the_gap": 0.074, "electronic_polarisability_Å3_per_formula_unit": 6.86, "electronic_permittivity_tensor": [[3.04, 0, -0.01], [0, 3.04, 0], [-0.01, 0, 3.05]], "born_charges_e": [{"site": "Mg1", "mean": 1.87, "tensor": [[1.88, 0.09, 0.07], [-0.09, 1.89, 0], [0.08, 0, 1.86]]}, {"site": "Mg2", "mean": 1.87, "tensor": [[1.89, 0.08, -0.04], [-0.1, 1.88, -0.06], [-0.04, 0.06, 1.86]]}, {"site": "Zn", "mean": 1.95, "tensor": [[1.94, -0.01, -0.04], [-0.01, 1.93, -0.07], [-0.05, 0.08, 1.99]]}, {"site": "O1", "mean": -1.94, "tensor": [[-1.81, 0.12, 0.05], [0.12, -1.9, -0.09], [0.05, -0.08, -2.11]]}, {"site": "O2", "mean": -1.88, "tensor": [[-1.85, 0.15, 0.06], [0.12, -2.0, -0.1], [0.06, -0.07, -1.8]]}, {"site": "O3", "mean": -1.88, "tensor": [[-2.05, 0.03, -0.1], [0.01, -1.79, -0.01], [-0.11, -0.01, -1.8]]}]}, "structure": {"cell": {"a": 5.581, "b": 9.655, "c": 5.591, "beta": 109.63}, "sites": [["Mg", "4a", 0, 0.0829, 0], ["Mg", "4a", 0.0025, 0.251, 0.5004], ["Zn", "4a", 0.0031, 0.416, 0.0025], ["O", "4a", 0.3751, 0.0837, 0.1251], ["O", "4a", 0.3763, 0.2515, 0.6271], ["O", "4a", 0.3798, 0.4159, 0.1264]], "relaxed_in": "r²SCAN", "starting_structure": "a calculated one from the Alexandria database"}, "ground_state": {"method": "r²SCAN", "program": "dft", "energy_above_hull_meV_per_atom": 94, "magnetic_order": "none"}, "notes_on_the_results": {"notes": ["The remaining notes are on the crystal's structure and ground state.", "Another structure of this formula, one from the Materials Project in space group P-3m1, lies 60 meV per atom below the crystal."]}, "run_times": {"this_property": ["HSE06 single point (12 atoms, 3×3×3 k-mesh): 7 s on 16 vCPUs (AMD EPYC).", "HSE06 DFPT permittivity and Born charges with their ground state (12 atoms, 3×3×3 k-mesh, further k-points of its own for the field's response): 71 s on 16 vCPUs (Intel Xeon).", "Together these used 21 vCPU-minutes."]}}